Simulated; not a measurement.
{"formula": "K2TiO3", "space_group": "Cmcm", "property": "infrared spectrum", "method": {"name": "r²SCAN, from the harmonic vibrations at Γ and the Born charges", "program": "dft", "known_error": "In our tests of r²SCAN on 200 measured infrared and Raman lines of 41 crystals, half of the frequencies were within 1.6% and nine in ten within 7%, soft ones worst, but no intensity was compared with a measurement."}, "notes": ["By symmetry, the optical modes are 5Ag + 6B1g + 3B2g + 4B3g, seen in Raman spectra alone; 4B1u + 5B2u + 4B3u, seen in infrared spectra alone; and 2Au, seen in neither.", "Only a few kinds of bond are examined in naming a mode's motion, so it may also stretch others.", "The lines are at their harmonic, transverse frequencies. Stability away from Γ wasn't calculated. Intensities are areas, averaged over directions and for a mole of the formula as it's written. A relative one has the largest as 100, and is null where symmetry forbids the line. Brackets give the direction of the field that is absorbed. Only the main shares of the kinetic energy are given.", "The remaining notes are on the crystal's structure and ground state.", "In a wide-gap oxide of Ti, V, Nb, Ta, Mo or W, the gap in r²SCAN is typically 0 to 15% below the measured edge of absorption, by our tests."], "structure": {"cell": {"a": 10.029, "b": 6.955, "c": 5.446}, "sites": [["K", "8g", 0.1624, 0.1482, 0.25], ["Ti", "4c", 0, 0.5852, 0.25], ["O", "4c", 0, 0.8379, 0.25], ["O", "8e", 0.3737, 0, 0]], "relaxed_in": "r²SCAN", "starting_structure": "a calculated one from the Materials Project"}, "values": {"infrared_active_lines": 13, "strongest_line_cm-1": 361, "its_intensity_km_per_mol": 1918, "total_intensity_km_per_mol": 3836, "highest_polar_longitudinal_frequency_cm-1": 858, "lines": [{"frequency_cm-1": 54, "symmetry": "B1u (∥ c)", "relative_intensity": 4, "raman_active": false, "kinetic_energy": "O 61%, K 31%"}, {"frequency_cm-1": 96, "symmetry": "B1g", "relative_intensity": null, "raman_active": true, "kinetic_energy": "O 54%, K 34%"}, {"frequency_cm-1": 102, "symmetry": "B2g", "relative_intensity": null, "raman_active": true, "kinetic_energy": "K 96%"}, {"frequency_cm-1": 113, "symmetry": "Au", "relative_intensity": null, "raman_active": false, "kinetic_energy": "K 100%"}, {"frequency_cm-1": 133, "symmetry": "B1g", "relative_intensity": null, "raman_active": true, "kinetic_energy": "K 64%, O 36%"}, {"frequency_cm-1": 139, "symmetry": "B3g", "relative_intensity": null, "raman_active": true, "kinetic_energy": "K 90%"}, {"frequency_cm-1": 140, "symmetry": "B1u (∥ c)", "relative_intensity": 0, "raman_active": false, "kinetic_energy": "O 59%, K 24%, Ti 17%"}, {"frequency_cm-1": 142, "symmetry": "B2u (∥ b)", "relative_intensity": 2, "raman_active": false, "kinetic_energy": "K 82%"}, {"frequency_cm-1": 143, "symmetry": "Ag", "relative_intensity": null, "raman_active": true, "kinetic_energy": "K 99%"}, {"frequency_cm-1": 144, "symmetry": "B3u (∥ a)", "relative_intensity": 2, "raman_active": false, "kinetic_energy": "K 83%"}, {"frequency_cm-1": 147, "symmetry": "B1g", "relative_intensity": null, "raman_active": true, "kinetic_energy": "K 97%"}, {"frequency_cm-1": 150, "symmetry": "B2g", "relative_intensity": null, "raman_active": true, "kinetic_energy": "O 96%"}, {"frequency_cm-1": 178, "symmetry": "Ag", "relative_intensity": null, "raman_active": true, "kinetic_energy": "K 100%"}, {"frequency_cm-1": 180, "symmetry": "B3u (∥ a)", "relative_intensity": 8, "raman_active": false, "kinetic_energy": "K 68%, O 25%"}, {"frequency_cm-1": 186, "symmetry": "B2u (∥ b)", "relative_intensity": 6, "raman_active": false, "kinetic_energy": "K 72%, O 17%"}, {"frequency_cm-1": 214, "symmetry": "B3g", "relative_intensity": null, "raman_active": true, "kinetic_energy": "O 84%"}, {"frequency_cm-1": 218, "symmetry": "B1g", "relative_intensity": null, "raman_active": true, "kinetic_energy": "Ti 60%, O 36%"}, {"frequency_cm-1": 267, "symmetry": "B3u (∥ a)", "relative_intensity": 0, "raman_active": false, "kinetic_energy": "O 86%"}, {"frequency_cm-1": 288, "symmetry": "Ag", "relative_intensity": null, "raman_active": true, "kinetic_energy": "Ti 68%, O 31%"}, {"frequency_cm-1": 328, "symmetry": "B1u (∥ c)", "relative_intensity": 0, "raman_active": false, "kinetic_energy": "O 91%"}, {"frequency_cm-1": 344, "symmetry": "B1g", "relative_intensity": null, "raman_active": true, "kinetic_energy": "O 76%, Ti 24%"}, {"frequency_cm-1": 361, "symmetry": "B1u (∥ c)", "relative_intensity": 100, "raman_active": false, "kinetic_energy": "O 61%, Ti 39%", "motion": "stretches Ti–O"}, {"frequency_cm-1": 409, "symmetry": "B2u (∥ b)", "relative_intensity": 0, "raman_active": false, "kinetic_energy": "O 83%, Ti 16%"}, {"frequency_cm-1": 418, "symmetry": "Au", "relative_intensity": null, "raman_active": false, "kinetic_energy": "O 100%", "motion": "stretches Ti–O"}, {"frequency_cm-1": 422, "symmetry": "B2g", "relative_intensity": null, "raman_active": true, "kinetic_energy": "O 100%", "motion": "stretches Ti–O"}, {"frequency_cm-1": 443, "symmetry": "B3g", "relative_intensity": null, "raman_active": true, "kinetic_energy": "Ti 65%, O 34%"}, {"frequency_cm-1": 526, "symmetry": "B1g", "relative_intensity": null, "raman_active": true, "kinetic_energy": "O 97%", "motion": "stretches Ti–O"}, {"frequency_cm-1": 583, "symmetry": "B3u (∥ a)", "relative_intensity": 29, "raman_active": false, "kinetic_energy": "O 53%, Ti 47%", "motion": "stretches Ti–O"}, {"frequency_cm-1": 587, "symmetry": "B3g", "relative_intensity": null, "raman_active": true, "kinetic_energy": "O 73%, Ti 27%", "motion": "stretches Ti–O"}, {"frequency_cm-1": 626, "symmetry": "Ag", "relative_intensity": null, "raman_active": true, "kinetic_energy": "O 94%", "motion": "stretches Ti–O"}, {"frequency_cm-1": 682, "symmetry": "B2u (∥ b)", "relative_intensity": 12, "raman_active": false, "kinetic_energy": "O 88%", "motion": "stretches Ti–O"}, {"frequency_cm-1": 764, "symmetry": "B2u (∥ b)", "relative_intensity": 37, "raman_active": false, "kinetic_energy": "O 76%, Ti 24%", "motion": "stretches Ti–O"}, {"frequency_cm-1": 818, "symmetry": "Ag", "relative_intensity": null, "raman_active": true, "kinetic_energy": "O 75%, Ti 25%", "motion": "stretches Ti–O"}]}, "ground_state": {"method": "r²SCAN", "program": "dft", "energy_above_hull_meV_per_atom": 0, "magnetic_order": "none"}, "notes_on_the_results": {"notes": ["The Born charges, as means over directions and each element's atoms, are 1.21 for K, 3.59 for Ti and −2.01 for O. A line's dipole needn't follow from the mean Born charges, since their principal values run from 2.47 to 5.27 for Ti and from −3.34 to −0.97 for O."]}, "run_times": {"this_property": ["r²SCAN DFPT Γ-point phonons, permittivity and Born charges with their ground state (12 atoms, 75 k-points, further k-points of its own for the field's response): 27 s on 16 vCPUs (AMD EPYC)."]}}